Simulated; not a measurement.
{"formula": "ZnSc2S4", "space_group": "Fd-3m", "property": "orbital make-up of the electronic states", "method": {"name": "r²SCAN, with Löwdin's projections of the states", "program": "our DFT code", "known_error": "In our tests on 61 crystals, our DFT code and VASP agreed within 0.05 eV on a centre and 1 point on a share nine times in ten, but another choice of orbitals often changes a share by 10 to 60% of itself, and typically moves a centre by 0.1 eV, or by 0.3 for an early metal's d and 0.7 for a metal's p."}, "notes": ["Our DFT code projects the states on free atoms' orbitals, made orthogonal by Löwdin's method, and our own script averages over energy, so counts and shares are approximate.", "A shell's centre is the mean energy of the middle 80% of its filled states, over all its element's atoms, and its marks are the means around their 10% and 90% points. Its count includes its share of the bonds, so a formally empty shell has one too.", "In our tests against measurement (in arXiv:1505.05245 and arXiv:2007.11150), r²SCAN put the d states of Zn and Cd 1.6 to 3.2 eV too high.", "Energies are from the valence-band top, and states are counted down to −17 eV. A shell may have gaps between its marks, so its centre is a mean and needn't be a level. Weight in a distant band can pull a mark far out, and the centre too.", "The shares of the highest filled and the lowest empty state are means over any states that are degenerate with them. Those within 0.3 eV can differ, since a flatter band nearby can outweigh that state.", "The rest of the states lies in shells that aren't named, such as most elements' outer s, or in no orbital, as between the atoms. Most metals' empty p shells aren't projected on, so their neighbours' counts and shares take in part of that weight.", "The d shell of Sc is wide enough to take in part of the neighbours' states, so its weight in the filled states can be too high."], "caution": "The crystal's structure or ground state is in some doubt; see the notes after the results.", "values": {"filled_shells": {"Zn 3d": {"electrons_per_atom": 10.0, "centre_eV": -6.3, "lower_mark_eV": -6.4, "upper_mark_eV": -5.8}, "Sc 3d": {"electrons_per_atom": 1.6, "centre_eV": null, "lower_mark_eV": null, "upper_mark_eV": -1.3}, "S 3p": {"electrons_per_atom": 4.9, "centre_eV": -2.23, "lower_mark_eV": -4.2, "upper_mark_eV": -0.9}}, "shares_within_0.3_eV_of_the_valence_band_top_percent": {"S 3p": 93, "Sc 3d": 3, "Zn 3d": 2, "the rest": 2}, "shares_within_0.3_eV_of_the_conduction_band_bottom_percent": {"Sc 3d": 67, "S 3p": 4, "the rest": 29}, "shares_of_the_highest_filled_state_percent": {"S 3p": 97, "Zn 3d": 2, "the rest": 1}, "shares_of_the_lowest_empty_state_percent": {"Sc 3d": 68, "the rest": 32}}, "structure": {"origin_choice": 2, "cell": {"a": 10.491}, "sites": [["Zn", "8a", 0.125, 0.125, 0.125], ["Sc", "16d", 0.5, 0.5, 0.5], ["S", "32e", 0.2545, 0.2545, 0.2545]], "relaxed_in": "r²SCAN", "starting_structure": "a calculated one from the Materials Project"}, "ground_state": {"method": "r²SCAN", "program": "our DFT code", "energy_above_hull_meV_per_atom": 3, "magnetic_order": "none"}, "notes_on_the_results": {"notes": ["Part of Sc 3d lies far down, among the s bands, which pull its lower mark down to −9.6 eV, and can pull its centre too, which comes out at −2.75 eV, so neither is given as a value.", "The remaining notes are on the crystal's structure and ground state.", "Learned potentials relaxed some other structures of this formula and put them higher, and DFT didn't calculate them, so one may still be lower.", "At its size, the gap in r²SCAN is typically 20 to 40% too narrow, by our tests, and can be under half the real one."]}, "run_times": {"this_property": ["Our DFT code, r²SCAN single point with density of states (14 atoms, 5×5×5 k-mesh, 9×9×9 k-mesh for the density of states): 6 s on 16 vCPUs (AMD EPYC)."]}}